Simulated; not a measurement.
{"formula": "TmZn2", "space_group": "Imma", "property": "optical response and colour of a metal", "method": {"name": "r²SCAN", "program": "our DFT code", "known_error": "In our tests on 21 metals, its reflectance near 633 nm missed the measured one by 4 percentage points in the median, but by 19 to 28 in copper, TiN and AuAl₂, and in an earlier test by 38 in VN."}, "notes": ["The spectrum is that of independent particles, without local fields or spin–orbit coupling. The free electrons' damping isn't calculated, but taken as 0.1 eV. The transitions between bands are smeared by 0.1 eV, and their lifetimes, which would smooth peaks and dips, are left out.", "A reflectance is a flat surface's at normal incidence, and the colour is that of its mirror reflection in daylight. They and ε are means over polarisations. The film is free-standing and has that mean ε, and the sunlight is AM1.5G. The sphere is far smaller than the wavelength, and a value for a range is a mean over photon energy.", "The 4f electrons of Tm are held in the core, so every transition from or to them is missing.", "The lowest plasmon is taken as the first energy at which ε₁ rises through zero with an ε₂ under 2, or under 5 if that zero is sharp. The strongest peak of energy loss can lie far higher. Over 8 eV ε₁ often grazes zero, so the plasmon can be many eV wide, and another zero could have counted. Its energy hasn't been tested against measurement.", "The remaining notes are on the crystal's structure and ground state.", "Tm is calculated as trivalent, with its 4f electrons held in the core, so their moment and levels are left out. Its PAW file is pslibrary's, regenerated with an added f projector that was set by agreement with VASP."], "caution": "The crystal's structure or ground state is in some doubt; see the notes after the results.", "values": {"unscreened_plasma_energy_of_free_electrons_eV": 4.51, "least_unscreened_plasma_energy_over_polarisations_eV": 4.0, "polarisation_of_plasmon_and_onset": "along a", "lowest_plasmon_eV": 13.63, "interband_onset_eV": null, "reflectance_percent": {"450 nm": 43, "550 nm": 56, "633 nm": 60, "650 nm": 62}, "permittivity_at_633_nm": {"ε1": -8.0, "ε2": 12}, "interband_ε2": {"0.5 eV": 55, "0.75 eV": 61, "1 eV": 46, "1.25 eV": 24, "1.5 eV": 19, "2 eV": 12, "3 eV": 8.1, "5 eV": 9.0}, "plasmonic_quality_−ε1/ε2_at_633_nm": 0.65, "colour_CIELAB": {"L*": 79, "a*": 0, "b*": 12, "C*": 12}, "sunlight_absorbed_by_an_opaque_piece_percent": 37, "daylight_through_a_10_nm_film_percent": 38, "width_of_hyperbolic_range_eV": 0.0, "absorption_of_a_small_sphere_in_water_um2_per_um3": {"400 to 700 nm": 25, "700 to 1350 nm": 5.1}, "mean_interband_ε2_from_800_to_2500_nm": 41}, "structure": {"cell": {"a": 4.375, "b": 6.907, "c": 7.481}, "sites": [["Tm", "4e", 0, 0.25, 0.0269], ["Zn", "8h", 0, 0.0403, 0.666]], "relaxed_in": "r²SCAN", "starting_structure": "a measured one from the Crystallography Open Database"}, "ground_state": {"method": "r²SCAN", "program": "our DFT code", "energy_above_hull_meV_per_atom": 0, "magnetic_order_without_4f_moments": "none"}, "notes_on_the_results": {"notes": ["The free electrons' plasma energy is 4.51 eV (5.1 along a, 4.3 along b and 4.0 along c). The plasmon is given for light polarised along a, where the crystal conducts best. That polarisation's ε₁ first rises through zero at 2.52 eV, but with an ε₂ of 6.9 that is too damped to count as a plasmon. The lowest zero that is sharp, or has little loss, is the plasmon at 13.63 eV.", "Up to 8 eV, the mean ε₂ of the transitions between bands has a local peak of 12 at 4.8 eV. For light polarised along a, the ε₂ of the transitions between bands is already over 1 at 0.3 eV, the lowest energy that is looked at, so no onset is given. A clear window, in which it stays under 1 just above the plasmon, is looked for only where the plasmon lies under 5 eV.", "At 633 nm, by axis, ε is −3.2 + 7.4i along a, −12 + 17i along b and −8.4 + 13i along c. Depending on the polarisation, it reflects 49% along a, 68% along b and 63% along c, a contrast of 20 points by the unrounded values.", "The absorption of a small sphere of it in water has no strong, clear peak between 0.5 and 5 eV, but rises to 59 μm² per μm³ by 5 eV. The sphere's plasmon needs ε₁ near −3.5 and a small ε₂.", "From 2.53 eV to 4.11 eV, ε₁ is negative for one polarisation and positive for another, and that is the widest of several such stretches. But to count as hyperbolic it has to be larger in size than ε₂ in both, and no such range is 0.05 eV wide. Within that stretch it comes nearest at 3.12 eV, where ε is 3.0 + 7.7i along a, −2.9 + 7.3i along b and −1.5 + 8.3i along c.", "The remaining notes are on the crystal's structure and ground state.", "Learned potentials relaxed some other structures of this formula and put them higher, and DFT didn't calculate them, so one may still be lower."]}, "run_times": {"this_property": ["Our DFT code, r²SCAN single point with independent-particle optics (6 atoms, 576 k-points, 44 empty bands): 10 min on 4 vCPUs (AMD EPYC)."]}}